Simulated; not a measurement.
{"formula": "RbK2Ni2F7", "space_group": "I4/mmm", "property": "effective masses", "method": {"name": "r²SCAN+U without spin–orbit coupling or phonons, as the bare bands' conductivity masses, averaged over each edge's carriers at 300 K", "program": "The DFT code and BoltzTraP2 26.3.1"}, "notes": ["A carrier's mass is the harmonic mean over directions.", "The distance to the next band is the least at one k-point, among the states within 0.1 eV of the edge.", "The moments are held in their order, which a real crystal may have lost at 300 K. Another order, even of nearly the same energy, can halve or double a heavy mass.", "Values are capped at 50 mₑ. A heavier mass is only rough, and the interpolation's noise can make it far too light.", "These masses can depend strongly on the U, and with the same U two codes differed by a quarter in one of our tests. Real carriers in such a crystal may hop as small polarons, which are left out.", "The remaining notes are on the crystal's structure and ground state.", "In our tests on five chlorides and bromides, the gap in r²SCAN with a U was up to 1.5 eV too narrow. We have tested no fluoride, whose gap may be several eV too narrow.", "r²SCAN+U can choose the wrong magnetic order, or give one to a crystal that really has none."], "caution": "Some of these results are doubtful; see the notes after them.", "structure": {"cell": {"a": 4.046, "c": 21.167}, "sites": [["Rb", "2a", 0, 0, 0], ["K", "4e", 0, 0, 0.1852], ["Ni", "4e", 0, 0, 0.4027], ["F", "2b", 0, 0, 0.5], ["F", "4e", 0, 0, 0.3088], ["F", "8g", 0, 0.5, 0.0976]], "relaxed_in": "r²SCAN+U (U = 2.4 eV on Ni)", "starting_structure": "a calculated one from the Alexandria database"}, "values": {"electron_mass_mₑ": 4.5, "electron_masses_by_direction_mₑ": {"in the ab plane": 3.0, "along c": "over 50"}, "electron_density_of_states_mass_mₑ": 8.2, "effective_density_of_conduction_states_at_300_K_per_cm3": 5.9e+20, "distance_to_the_next_conduction_band_of_its_spin_eV": 0.0, "hole_mass_mₑ": 35, "hole_masses_by_direction_mₑ": {"in the ab plane": 24, "along c": "over 50"}, "hole_density_of_states_mass_mₑ": 27, "effective_density_of_valence_states_at_300_K_per_cm3": 3.6e+21, "distance_to_the_next_valence_band_of_its_spin_eV": 0.0}, "ground_state": {"method": "r²SCAN+U", "program": "dft", "energy_above_hull_meV_per_atom": 4, "magnetic_order": "antiferromagnetic"}, "notes_on_the_results": {"notes": ["Electrons: 3.00 mₑ in the ab plane and 1600 along c, with a harmonic mean of 4.49. Their density-of-states mass, with all bands and valleys, is 8.24 mₑ. Two bands of one spin meet at the edge, to within 5 meV.", "Holes: 24.1 mₑ in the ab plane and 340 along c, with a harmonic mean of 34.9. Their density-of-states mass, with all bands and valleys, is 27.3 mₑ. At the edge's own wavevector, the next band of its spin lies 0.01 eV lower. Among the states within 0.1 eV of the edge, that vertical distance falls to zero.", "The magnetic cell is twice as large as the crystal's primitive cell. That folds the bands, so the next band can be the same one, brought from another wavevector."], "on_the_method": {"known_error": "We have no test on magnets or on bands as narrow as its electrons' and holes', whose masses depend strongly on the functional and the U, and whose real carriers often hop as small polarons."}}, "run_times": {"this_property": ["r²SCAN+U single point with band energies, 5 runs (24 atoms, 128 k-points, spin-polarised): from 16 s (bands at 1 k-point) to 1.9 min (bands at 320 k-points) on 16 vCPUs, summing to 4.5 min.", "BoltzTraP2, band interpolation and Boltzmann transport (24 atoms, 28 bands, 208 irreducible k-points): 6 s on 4 vCPUs (AMD EPYC).", "Together these used 72 vCPU-minutes."]}}